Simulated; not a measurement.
{"formula": "CaNpS3", "space_group": "Pnma", "property": "magnetic ground state among collinear orders", "method": {"name": "r²SCAN", "program": "dft", "known_error": "On compounds of Ce, Yb and the actinides in our tests, it told rightly whether a magnet has a net moment or is an antiferromagnet in 29 of 41, and gave moments to 30 of 43 that have no magnetic order."}, "notes": ["The moments are spins alone, and a site's is that within a sphere whose radius is about 0.4 of its atom's shortest bond.", "A label such as S1 counts that element's sites, in the structure's order.", "The values with spin–orbit coupling rest on a further run, with no atom moved and the spins started along c. All the others leave it out. A small change in an actinide's spin doesn't show that the coupling matters little.", "A partly filled 5f shell has several states in r²SCAN, and a calculation can end in one that is up to 0.1 eV per atom above the lowest, with another gap and another ranking of the magnetic orders.", "The moments on neptunium are the spins alone, without the orbital moment, which opposes the spin and is usually as large or larger. The real moments on neptunium, and their order, may be quite different, or they may vanish.", "r²SCAN puts the filled 5f levels of neptunium too high and the empty ones too low, so the real gap may be much wider than r²SCAN's."], "caution": "Some of these results are doubtful; see the notes after them.", "structure": {"cell": {"a": 7.521, "b": 4.002, "c": 15.181}, "sites": [["Ca", "4c", 0.1094, 0.25, 0.2149], ["Np", "4c", 0.2632, 0.25, 0.9592], ["S", "4c", 0.0137, 0.25, 0.4042], ["S", "4c", 0.1707, 0.25, 0.7869], ["S", "4c", 0.3735, 0.25, 0.5611]], "relaxed_in": "r²SCAN", "starting_structure": "a calculated one from the Alexandria database"}, "values": {"magnetic_order": "ferromagnetic", "kind_of_order_is_decided_in_this_method": false, "net_moment_μB_per_formula_unit": 3.0, "magnetisation_T": 0.31, "site_moments_μB": {"Np": 2.94, "S1": -0.08, "S2": -0.04, "S3": -0.06}, "with_spin_orbit": {"sizes_of_spin_moments_μB": {"Np": 2.78}, "net_spin_moment_μB_per_formula_unit": 2.87}, "without_it_on_the_same_k_points": {"sizes_of_spin_moments_μB": {"Np": 2.94}, "net_spin_moment_μB_per_formula_unit": 3.0}, "list_of_orders": [{"order": "spins opposed in all of the Np–Np pairs at 4.00 Å, half at 4.27 Å, half at 4.61 Å and none at 7.38 Å", "energy_meV_per_magnetic_atom": -131}, {"order": "spins opposed in all of the Np–Np pairs at 4.00 Å, half at 4.27 Å, half at 4.61 Å and half at 7.38 Å", "energy_meV_per_magnetic_atom": -131}, {"order": "spins opposed in all of the Np–Np pairs at 4.00 Å, half at 4.27 Å, half at 4.61 Å and all at 7.38 Å", "energy_meV_per_magnetic_atom": -131}, {"order": "spins opposed in none of the Np–Np pairs at 4.00 Å, none at 4.27 Å, all at 4.61 Å and half at 7.38 Å", "energy_meV_per_magnetic_atom": -0.9}, {"order": "parallel spins", "energy_meV_per_magnetic_atom": 0}]}, "ground_state": {"method": "r²SCAN", "program": "dft", "energy_above_hull_meV_per_atom": 42}, "notes_on_the_results": {"notes": ["By their coarse meshes of k-points, the list's energies can be several meV off.", "The magnetic order is undecided, since the states that were compared may fill their orbitals differently. The values are for the one that ends lowest.", "This is the lowest state found from 11 collinear starts. The list's distances and energies, per Np, are from rougher runs with fewer k-points, on the structure relaxed from parallel spins. With the full k-points, and relaxed only where that promised a gain, the best other state (spins opposed in none of the pairs at 4.00 Å, all at 4.27 Å, all at 4.61 Å and none at 7.38 Å) lies 7.5 meV per Np higher. The list leaves out further states, from +3.9 up.", "The rougher runs and the final ones disagree by far more than their k-points explain, so they probably reached different fillings of the orbitals. So the differences from parallel spins in the list aren't couplings of the spins, and the order is in doubt."]}}